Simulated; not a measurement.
{"formula": "PdSnTe", "space_group": "P2_13", "property": "relaxed structure and formation energy", "method": {"name": "r²SCAN", "program": "dft", "known_error": "On compounds other than oxides and halides in our tests, it missed measured formation enthalpies by 0.06 eV per atom and volumes by 1.6% on average. Its competing phases and elements may have used any of our builds. Put on one zero, their energies agreed within 0.13 meV per atom in nine of ten, but about one magnetic run in fifty ended in another state."}, "notes": ["A learned potential took the relaxation's first steps, and DFT finished it. No distortion of lower symmetry was looked for, except any that an order of spins or orbitals brings, so the crystal may be unstable against one.", "The values with spin–orbit coupling rest on a further run, with no atom moved. All the others leave it out.", "The hull is built from a list of measured and predicted phases of these elements, in the same method. Most of those were relaxed by a learned potential and then loosely by DFT, which in a few left the potential's cell as it was.", "In our tests the cohesive energies of 22 transition metals missed by 0.4 eV per atom on average, and a compound carries its elements' errors in proportion.", "The states at the Fermi level are averaged over about 0.1 eV.", "The formation energy is relative to fcc Pd (ferromagnetic in r²SCAN, unlike the real metal; the moments lower that metal by about 10 meV per Pd atom), grey Sn and trigonal Te."], "values": {"formation_energy_eV_per_atom": -0.419, "energy_above_hull_meV_per_atom": 30, "cohesive_energy_eV_per_atom": 3.63, "band_gap_eV": 0.0, "states_at_fermi_level_per_eV_per_atom": 0.25, "unenhanced_sommerfeld_coefficient_mJ_per_K2_per_mol_of_atoms": 0.6, "density_g_per_cm3": 8.26, "volume_Å3_per_atom": 23.65, "magnetic_order": "none", "formation_energy_with_spin_orbit_eV_per_atom": -0.411, "band_gap_with_spin_orbit_eV": 0.0, "states_at_fermi_level_with_spin_orbit_per_eV_per_atom": 0.25, "dimensions_of_bonding": 3, "is_polar": false, "nearest_neighbours_Å": {"Pd–Sn": 2.71, "Pd–Te": 2.73}, "neighbours": {"Pd": "3 Sn at 2.71 Å and 3 Te at 2.73 Å", "Sn": "3 Pd at 2.71 Å and 7 Te (1 at 2.91, 3 at 3.63 and 3 at 3.69 Å)", "Te": "3 Pd at 2.73 Å and 7 Sn (1 at 2.91, 3 at 3.63 and 3 at 3.69 Å)"}, "lowest_mixture_of_other_formulas": [{"formula": "PdSn", "space_group": "Pnma", "share_of_atoms": 0.444, "formation_energy_eV_per_atom": -0.503, "structure_is_from": "the Materials Project"}, {"formula": "PdTe2", "space_group": "P-3m1", "share_of_atoms": 0.333, "formation_energy_eV_per_atom": -0.334, "structure_is_from": "the Materials Project"}, {"formula": "SnTe", "space_group": "R3m", "share_of_atoms": 0.222, "formation_energy_eV_per_atom": -0.265, "structure_is_by_analogy": true}], "energy_above_that_mixture_meV_per_atom": -25}, "structure": {"cell": {"a": 6.571}, "sites": [["Pd", "4a", 0.252, 0.252, 0.252], ["Sn", "4a", 0.8754, 0.8754, 0.8754], ["Te", "4a", 0.6197, 0.6197, 0.6197]], "relaxed_in": "r²SCAN", "before_relaxation": {"source": "a guess, made by putting other elements into another crystal's structure, and relaxing or resizing it with learned potentials", "space_group": "P2_13", "cell": {"a": 6.576}, "sites": [["Pd", "4a", 0.2518, 0.2518, 0.2518], ["Sn", "4a", 0.878, 0.878, 0.878], ["Te", "4a", 0.6226, 0.6226, 0.6226]]}}, "notes_on_the_results": {"notes": ["Through its 3 Te, Pd shares a face with 1 Sn, edges with 6 Sn, and corners with 6 Pd (Pd–Te–Pd 118°) and 6 Sn. Through its 7 Te, Sn shares faces with 1 Pd and 6 Sn, edges with 6 Pd and 6 Sn, and corners with 6 Pd and 12 Sn.", "The crystal lies 30 meV per atom above another structure of this formula, one from the Materials Project in space group Pbca. That structure has a formation energy of −0.449 eV per atom and 24.0 Å³ per atom, and is listed with 24 atoms in its primitive cell. On its own mesh of k-points, that structure's gap is zero in r²SCAN. The Materials Project or the COD lists a sample in that space group.", "The relaxed crystal is itself among the listed phases, one built by analogy with a form of PtSnTe.", "No lower state came from starting with parallel spins.", "It has no gap, as the valence and conduction bands overlap, by at least 0.37 eV.", "With spin–orbit coupling it has no gap, as the valence and conduction bands overlap by at least 0.37 eV. Without it there is none, as they overlap by at least 0.37 eV. The two overlaps come from different k-points, so a change in them needn't all be the coupling's."]}, "run_times": {"relaxation_and_ground_state": ["The learned potential PET-MAD, first guess at the structure, which DFT may not use (12 atoms): 9 s on 4 vCPUs (AMD EPYC).", "r²SCAN single point, 5 runs (12 atoms): from 13 s (108 k-points, light settings) to 65 s (432 k-points) on 4 vCPUs (Intel Xeon), summing to 2.5 min.", "r²SCAN relaxation (12 atoms, 128 k-points, 5 steps): 14 s on 16 vCPUs (Intel Xeon).", "r²SCAN single point with band energies, 2 runs (12 atoms, 250 k-points): 16 s (bands at 58 k-points) and 17 s (bands at 164 k-points) on 16 vCPUs.", "r²SCAN single point with band energies, 2 runs (12 atoms, 250 k-points): 34 s (bands at 20 k-points) and 64 s (bands at 23 k-points) on 4 vCPUs (Intel Xeon).", "r²SCAN single point with density of states (12 atoms, 5×5×5 k-mesh, 10×10×10 k-mesh for the density of states): 16 s on 16 vCPUs (Intel Xeon).", "r²SCAN+SOC single point with density of states (12 atoms, 5×5×5 k-mesh, 10×10×10 k-mesh for the density of states): 56 s on 16 vCPUs (Intel Xeon).", "r²SCAN+SOC single point with band energies (12 atoms, 5×5×5 k-mesh, bands at 12 k-points): 26 s on 16 vCPUs (Intel Xeon).", "Together these used 56 vCPU-minutes."]}}